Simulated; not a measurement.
{"material": "amorphous Si₀.₈B₀.₂O₀.₇₆N₀.₇₆ on GaN", "family": "amorphous insulators on GaN and silicon carbide", "design": {"channel": "GaN", "host": "Si", "guest": "B", "share": 0.2, "nitrogen": 0.5}, "what": "one periodic stack of amorphous Si₀.₈B₀.₂O₀.₇₆N₀.₇₆ and GaN(0001), with two interfaces", "formula": "Ga120B11H18N165O46Si44", "method": "Quenched from the melt with the learned potential PET-MAD, and partly relaxed in r²SCAN with the channel's inner planes held. The barriers use this stack's line-up, HSE06 edges for the channel, and dielectric-dependent PBE0 edges for the vibrating glass. The channel is two mirrored halves, whose backs are capped with hydrogen and face each other across a gap.", "check_against_measurements": {"summary": "Barriers for holes were compared with 18 photoemission values from three groups, mostly of simple oxides on GaN. A change of insulator within one group's values was 0.63 eV off, against 1.03 eV for predicting no change, but among the metal oxides alone it was hardly better than predicting no change. Barriers for electrons failed the same check (1.6 eV off, no better than no change), and oxynitrides, the interface's own dipole and the other properties are unchecked.", "properties": {"barrier for holes": {"bar": "missed, with an error in a change of 0.63 eV, where 0.5 was allowed and predicting no change gives 1.03", "least_change_taken_as_resolved": "0.65 eV"}}, "failed": {"barrier for electrons": "an error in a change of 1.63 eV, against a bar of 0.50 and 1.60 for predicting no change"}}, "known_limit": "Against 12 measured cases on GaN and SiC, ten of this method's conduction edges were within about 0.8 eV, as often high as low. MgO's was about 3 eV too low, and that of an oxide of Al and Ti 1.5 eV too high. So a change in the barrier for electrons between insulators was no better than predicting none.", "caveats": ["By our own rule, a cell is partly crystallised if its cations' strongest Bragg peak is over half a perfect crystal's. Glassy ones have 0.15 to 0.4 of it, and some lie between.", "The hybrid's gaps of these glasses can miss those of real films by about 2 eV either way. Silica's is 9.9 eV against a measured 8.9 (Afanas'ev and Stesmans, 2000), and MgO's barriers on GaN are 2.3 eV for holes and 0.1 for electrons, against a measured 1.2 and 2.8 (Supardan and colleagues, 2019)."], "against_photoemission": "This very pair wasn't compared. In the check's SiO₂ on GaN, the barrier for holes is within 0.1 eV of the median of 2 series of measurements (whose values span 1.2 eV). In the check's Si₃N₄ on GaN, the barrier for holes is 0.53 eV above one group's measured value. Nitrogen moves the valence edge, and this design may miss by another amount.", "quench_ps": 13.8, "partly_crystallised": false, "strongest_bragg_peak_of_the_cations": 0.165, "barriers_ev": {"electrons": 3.349, "holes": 0.204}, "r2scan_gap_at_one_k_point_ev": 0.487, "largest_force_left_ev_angstrom": 0.109, "structure_from_learned_potential": {"lattice_angstrom": [[9.567, 5.524, 0.0], [-9.567, 5.524, 0.0], [0.0, 0.0, 47.373]], "sites_fractional": [["Ga", 0.0016, 0.4971, 0.5914], ["Ga", 0.1736, 0.8379, 0.5964], ["Ga", 0.9932, 0.9905, 0.5941], ["Ga", 0.171, 0.335, 0.5924], ["Ga", 0.3414, 0.6633, 0.5928], ["Ga", 0.3214, 0.1679, 0.5987], ["Ga", 0.5134, 0.5005, 0.5932], ["Ga", 0.6701, 0.833, 0.5922], ["Ga", 0.5128, 0.0029, 0.5925], ["Ga", 0.6641, 0.3276, 0.5851], ["Ga", 0.8413, 0.6706, 0.5876], ["Ga", 0.8469, 0.167, 0.5867], ["N", 0.1724, 0.6692, 0.5814], ["N", 0.3417, 0.0068, 0.5832], ["N", 0.1594, 0.1621, 0.5802], ["N", 0.3424, 0.4965, 0.5793], ["N", 0.5019, 0.8337, 0.5789], ["N", 0.4918, 0.3242, 0.5793], ["N", 0.6719, 0.6684, 0.5781], ["N", 0.834, 0.9947, 0.5772], ["N", 0.6731, 0.1642, 0.5767], ["N", 0.8354, 0.4985, 0.577], ["N", 0.0106, 0.8348, 0.5779], ["N", 0.0106, 0.3382, 0.5767], ["Ga", 0.1681, 0.6684, 0.5386], ["Ga", 0.334, 0.0016, 0.5394], ["Ga", 0.1656, 0.1658, 0.5385], ["Ga", 0.3343, 0.4993, 0.5378], ["Ga", 0.5002, 0.8334, 0.5375], ["Ga", 0.4957, 0.3314, 0.5375], ["Ga", 0.6663, 0.6668, 0.5369], ["Ga", 0.8338, 0.9979, 0.5366], ["Ga", 0.6666, 0.1647, 0.5358], ["Ga", 0.8349, 0.5006, 0.5359], ["Ga", 0.0028, 0.8351, 0.5372], ["Ga", 0.0026, 0.3349, 0.5362], ["N", 0.0, 0.5, 0.5239], ["N", 0.1667, 0.8333, 0.5239], ["N", 0.0, 0.0, 0.5239], ["N", 0.1667, 0.3333, 0.5239], ["N", 0.3333, 0.6667, 0.5239], ["N", 0.3333, 0.1667, 0.5239], ["N", 0.5, 0.5, 0.5239], ["N", 0.6667, 0.8333, 0.5239], ["N", 0.5, 0.0, 0.5239], ["N", 0.6667, 0.3333, 0.5239], ["N", 0.8333, 0.6667, 0.5239], ["N", 0.8333, 0.1667, 0.5239], ["Ga", 0.0, 0.5, 0.4826], ["Ga", 0.1667, 0.8333, 0.4826], ["Ga", 0.0, 0.0, 0.4826], ["Ga", 0.1667, 0.3333, 0.4826], ["Ga", 0.3333, 0.6667, 0.4826], ["Ga", 0.3333, 0.1667, 0.4826], ["Ga", 0.5, 0.5, 0.4826], ["Ga", 0.6667, 0.8333, 0.4826], ["Ga", 0.5, 0.0, 0.4826], ["Ga", 0.6667, 0.3333, 0.4826], ["Ga", 0.8333, 0.6667, 0.4826], ["Ga", 0.8333, 0.1667, 0.4826], ["N", 0.1667, 0.6667, 0.4691], ["N", 0.3333, 1.0, 0.4691], ["N", 0.1667, 0.1667, 0.4691], ["N", 0.3333, 0.5, 0.4691], ["N", 0.5, 0.8333, 0.4691], ["N", 0.5, 0.3333, 0.4691], ["N", 0.6667, 0.6667, 0.4691], ["N", 0.8333, 1.0, 0.4691], ["N", 0.6667, 0.1667, 0.4691], ["N", 0.8333, 0.5, 0.4691], ["N", 0.0, 0.8333, 0.4691], ["N", 1.0, 0.3333, 0.4691], ["Ga", 0.1667, 0.6667, 0.4278], ["Ga", 0.3333, 1.0, 0.4278], ["Ga", 0.1667, 0.1667, 0.4278], ["Ga", 0.3333, 0.5, 0.4278], ["Ga", 0.5, 0.8333, 0.4278], ["Ga", 0.5, 0.3333, 0.4278], ["Ga", 0.6667, 0.6667, 0.4278], ["Ga", 0.8333, 1.0, 0.4278], ["Ga", 0.6667, 0.1667, 0.4278], ["Ga", 0.8333, 0.5, 0.4278], ["Ga", 0.0, 0.8333, 0.4278], ["Ga", 1.0, 0.3333, 0.4278], ["N", 0.0, 0.5, 0.4143], ["N", 0.1667, 0.8333, 0.4143], ["N", 0.0, 0.0, 0.4143], ["N", 0.1667, 0.3333, 0.4143], ["N", 0.3333, 0.6667, 0.4143], ["N", 0.3333, 0.1667, 0.4143], ["N", 0.5, 0.5, 0.4143], ["N", 0.6667, 0.8333, 0.4143], ["N", 0.5, 0.0, 0.4143], ["N", 0.6667, 0.3333, 0.4143], ["N", 0.8333, 0.6667, 0.4143], ["N", 0.8333, 0.1667, 0.4143], ["Ga", 0.0, 0.5, 0.373], ["Ga", 0.1667, 0.8333, 0.373], ["Ga", 0.0, 0.0, 0.373], ["Ga", 0.1667, 0.3333, 0.373], ["Ga", 0.3333, 0.6667, 0.373], ["Ga", 0.3333, 0.1667, 0.373], ["Ga", 0.5, 0.5, 0.373], ["Ga", 0.6667, 0.8333, 0.373], ["Ga", 0.5, 0.0, 0.373], ["Ga", 0.6667, 0.3333, 0.373], ["Ga", 0.8333, 0.6667, 0.373], ["Ga", 0.8333, 0.1667, 0.373], ["N", 0.1667, 0.6667, 0.3595], ["N", 0.3333, 1.0, 0.3595], ["N", 0.1667, 0.1667, 0.3595], ["N", 0.3333, 0.5, 0.3595], ["N", 0.5, 0.8333, 0.3595], ["N", 0.5, 0.3333, 0.3595], ["N", 0.6667, 0.6667, 0.3595], ["N", 0.8333, 1.0, 0.3595], ["N", 0.6667, 0.1667, 0.3595], ["N", 0.8333, 0.5, 0.3595], ["N", 0.0, 0.8333, 0.3595], ["N", 1.0, 0.3333, 0.3595], ["H", 0.3333, 1.0, 0.3379], ["H", 0.1667, 0.1667, 0.3379], ["H", 0.3333, 0.5, 0.3379], ["H", 0.5, 0.8333, 0.3379], ["H", 0.6667, 0.6667, 0.3379], ["H", 0.6667, 0.1667, 0.3379], ["H", 0.8333, 0.5, 0.3379], ["H", 0.0, 0.8333, 0.3379], ["H", 1.0, 0.3333, 0.3379], ["Ga", 0.0052, 0.5071, 0.0049], ["Ga", 0.1606, 0.8314, 0.0004], ["Ga", 0.9945, 0.0068, 0.9938], ["Ga", 0.1713, 0.3391, 0.0043], ["Ga", 0.3321, 0.6673, 0.0018], ["Ga", 0.3331, 0.1746, 0.0011], ["Ga", 0.5081, 0.5036, 0.0024], ["Ga", 0.6639, 0.8377, 0.0081], ["Ga", 0.5015, 0.0163, 0.9971], ["Ga", 0.6803, 0.3394, 0.9976], ["Ga", 0.8361, 0.6797, 0.0032], ["Ga", 0.8343, 0.1751, 0.0065], ["N", 0.1698, 0.6725, 0.0157], ["N", 0.3297, 0.0028, 0.0112], ["N", 0.1612, 0.1634, 0.0123], ["N", 0.342, 0.5053, 0.0152], ["N", 0.4981, 0.8435, 0.011], ["N", 0.5069, 0.3321, 0.0127], ["N", 0.6673, 0.6734, 0.0164], ["N", 0.8345, 0.0057, 0.0123], ["N", 0.6668, 0.1708, 0.0144], ["N", 0.836, 0.5101, 0.0129], ["N", 0.0011, 0.8482, 0.0127], ["N", 0.001, 0.3372, 0.0162], ["Ga", 0.1673, 0.668, 0.0563], ["Ga", 0.3326, 0.9999, 0.0543], ["Ga", 0.1653, 0.1645, 0.0548], ["Ga", 0.3351, 0.501, 0.056], ["Ga", 0.4976, 0.8347, 0.0555], ["Ga", 0.5011, 0.3325, 0.0549], ["Ga", 0.6663, 0.6656, 0.0572], ["Ga", 0.8364, 0.0014, 0.0561], ["Ga", 0.6649, 0.167, 0.0558], ["Ga", 0.8324, 0.5004, 0.0554], ["Ga", 0.0011, 0.8365, 0.0546], ["Ga", 0.001, 0.3344, 0.0572], ["N", 0.0, 0.5, 0.0683], ["N", 0.1667, 0.8333, 0.0683], ["N", 0.0, 0.0, 0.0683], ["N", 0.1667, 0.3333, 0.0683], ["N", 0.3333, 0.6667, 0.0683], ["N", 0.3333, 0.1667, 0.0683], ["N", 0.5, 0.5, 0.0683], ["N", 0.6667, 0.8333, 0.0683], ["N", 0.5, 0.0, 0.0683], ["N", 0.6667, 0.3333, 0.0683], ["N", 0.8333, 0.6667, 0.0683], ["N", 0.8333, 0.1667, 0.0683], ["Ga", 0.0, 0.5, 0.1096], ["Ga", 0.1667, 0.8333, 0.1096], ["Ga", 0.0, 0.0, 0.1096], ["Ga", 0.1667, 0.3333, 0.1096], ["Ga", 0.3333, 0.6667, 0.1096], ["Ga", 0.3333, 0.1667, 0.1096], ["Ga", 0.5, 0.5, 0.1096], ["Ga", 0.6667, 0.8333, 0.1096], ["Ga", 0.5, 0.0, 0.1096], ["Ga", 0.6667, 0.3333, 0.1096], ["Ga", 0.8333, 0.6667, 0.1096], ["Ga", 0.8333, 0.1667, 0.1096], ["N", 0.1667, 0.6667, 0.1232], ["N", 0.3333, 1.0, 0.1232], ["N", 0.1667, 0.1667, 0.1232], ["N", 0.3333, 0.5, 0.1232], ["N", 0.5, 0.8333, 0.1232], ["N", 0.5, 0.3333, 0.1232], ["N", 0.6667, 0.6667, 0.1232], ["N", 0.8333, 1.0, 0.1232], ["N", 0.6667, 0.1667, 0.1232], ["N", 0.8333, 0.5, 0.1232], ["N", 0.0, 0.8333, 0.1232], ["N", 1.0, 0.3333, 0.1232], ["Ga", 0.1667, 0.6667, 0.1645], ["Ga", 0.3333, 1.0, 0.1645], ["Ga", 0.1667, 0.1667, 0.1645], ["Ga", 0.3333, 0.5, 0.1645], ["Ga", 0.5, 0.8333, 0.1645], ["Ga", 0.5, 0.3333, 0.1645], ["Ga", 0.6667, 0.6667, 0.1645], ["Ga", 0.8333, 1.0, 0.1645], ["Ga", 0.6667, 0.1667, 0.1645], ["Ga", 0.8333, 0.5, 0.1645], ["Ga", 0.0, 0.8333, 0.1645], ["Ga", 1.0, 0.3333, 0.1645], ["N", 0.0, 0.5, 0.178], ["N", 0.1667, 0.8333, 0.178], ["N", 0.0, 0.0, 0.178], ["N", 0.1667, 0.3333, 0.178], ["N", 0.3333, 0.6667, 0.178], ["N", 0.3333, 0.1667, 0.178], ["N", 0.5, 0.5, 0.178], ["N", 0.6667, 0.8333, 0.178], ["N", 0.5, 0.0, 0.178], ["N", 0.6667, 0.3333, 0.178], ["N", 0.8333, 0.6667, 0.178], ["N", 0.8333, 0.1667, 0.178], ["Ga", 0.0, 0.5, 0.2193], ["Ga", 0.1667, 0.8333, 0.2193], ["Ga", 0.0, 0.0, 0.2193], ["Ga", 0.1667, 0.3333, 0.2193], ["Ga", 0.3333, 0.6667, 0.2193], ["Ga", 0.3333, 0.1667, 0.2193], ["Ga", 0.5, 0.5, 0.2193], ["Ga", 0.6667, 0.8333, 0.2193], ["Ga", 0.5, 0.0, 0.2193], ["Ga", 0.6667, 0.3333, 0.2193], ["Ga", 0.8333, 0.6667, 0.2193], ["Ga", 0.8333, 0.1667, 0.2193], ["N", 0.1667, 0.6667, 0.2328], ["N", 0.3333, 1.0, 0.2328], ["N", 0.1667, 0.1667, 0.2328], ["N", 0.3333, 0.5, 0.2328], ["N", 0.5, 0.8333, 0.2328], ["N", 0.5, 0.3333, 0.2328], ["N", 0.6667, 0.6667, 0.2328], ["N", 0.8333, 1.0, 0.2328], ["N", 0.6667, 0.1667, 0.2328], ["N", 0.8333, 0.5, 0.2328], ["N", 0.0, 0.8333, 0.2328], ["N", 1.0, 0.3333, 0.2328], ["H", 0.3333, 1.0, 0.2543], ["H", 0.1667, 0.1667, 0.2543], ["H", 0.3333, 0.5, 0.2543], ["H", 0.5, 0.8333, 0.2543], ["H", 0.6667, 0.6667, 0.2543], ["H", 0.6667, 0.1667, 0.2543], ["H", 0.8333, 0.5, 0.2543], ["H", 0.0, 0.8333, 0.2543], ["H", 1.0, 0.3333, 0.2543], ["O", 0.8911, 0.3651, 0.8805], ["O", 0.5052, 0.2167, 0.7942], ["N", 0.4908, 0.8703, 0.7804], ["Si", 0.9948, 0.9266, 0.8687], ["Si", 0.901, 0.9494, 0.6627], ["N", 0.1657, 0.2392, 0.9192], ["Si", 0.6645, 0.4708, 0.7], ["N", 0.6071, 0.2885, 0.7012], ["N", 0.7552, 0.942, 0.6789], ["Si", 0.4166, 0.7119, 0.798], ["O", 0.405, 0.051, 0.6562], ["O", 0.7057, 0.33, 0.6251], ["O", 0.3441, 0.4659, 0.7322], ["N", 0.687, 0.3079, 0.7525], ["N", 0.0499, 0.3141, 0.7842], ["N", 0.7252, 0.9081, 0.7461], ["N", 0.6758, 0.6157, 0.8198], ["Si", 0.979, 0.7981, 0.6442], ["Si", 0.463, 0.0504, 0.8593], ["Si", 0.6103, 0.2151, 0.9395], ["Si", 0.7183, 0.0147, 0.8415], ["Si", 0.0916, 0.4469, 0.6509], ["O", 0.1137, 0.9025, 0.7376], ["O", 0.136, 0.9231, 0.8769], ["O", 0.7739, 0.548, 0.7253], ["O", 0.3658, 0.5999, 0.686], ["Si", 0.5353, 0.213, 0.7324], ["O", 0.3948, 0.113, 0.8373], ["Si", 0.9458, 0.4781, 0.854], ["B", 0.2082, 0.2757, 0.9486], ["Si", 0.6753, 0.3129, 0.7879], ["Si", 0.1739, 0.7974, 0.8792], ["O", 0.2912, 0.6327, 0.9644], ["Si", 0.385, 0.3691, 0.713], ["N", 0.4577, 0.855, 0.6655], ["Si", 0.1638, 0.4905, 0.9525], ["Si", 0.4632, 0.385, 0.9415], ["O", 0.1995, 0.0075, 0.6888], ["O", 0.9485, 0.9948, 0.8955], ["Si", 0.6285, 0.9061, 0.6539], ["Si", 0.8071, 0.2097, 0.8935], ["N", 0.6426, 0.1611, 0.9071], ["O", 0.5332, 0.3009, 0.9292], ["Si", 0.9179, 0.2749, 0.8061], ["Si", 0.1687, 0.8913, 0.7687], ["Si", 0.0522, 0.9233, 0.7071], ["O", 0.7833, 0.0934, 0.8709], ["Si", 0.1767, 0.2416, 0.659], ["O", 0.9804, 0.4478, 0.6291], ["O", 0.797, 0.7291, 0.9658], ["N", 0.5661, 0.5148, 0.9642], ["N", 0.2556, 0.451, 0.8704], ["B", 0.8842, 0.4474, 0.9506], ["N", 0.7547, 0.4685, 0.6714], ["N", 0.5424, 0.676, 0.7829], ["B", 0.8943, 0.99, 0.8182], ["Si", 0.5547, 0.6139, 0.9014], ["O", 0.647, 0.8162, 0.6302], ["O", 0.1721, 0.3569, 0.634], ["O", 0.0106, 0.4722, 0.9648], ["Si", 0.729, 0.4878, 0.6379], ["Si", 0.8625, 0.8928, 0.7585], ["O", 0.0296, 0.1057, 0.669], ["N", 0.399, 0.7154, 0.834], ["O", 0.7662, 0.2467, 0.6708], ["O", 0.281, 0.296, 0.6868], ["N", 0.0201, 0.0059, 0.8367], ["O", 0.4654, 0.0437, 0.7383], ["N", 0.5515, 0.6444, 0.8674], ["Si", 0.8361, 0.4512, 0.7379], ["Si", 0.3345, 0.5982, 0.7192], ["O", 0.3106, 0.4734, 0.8175], ["O", 0.0947, 0.762, 0.9653], ["N", 0.1574, 0.3439, 0.9655], ["O", 0.7564, 0.2439, 0.8038], ["N", 0.4453, 0.7635, 0.732], ["Si", 0.0712, 0.9598, 0.8062], ["O", 0.1792, 0.5638, 0.7301], ["O", 0.9664, 0.7959, 0.9218], ["O", 0.5347, 0.4935, 0.6999], ["B", 0.6684, 0.64, 0.9521], ["N", 0.784, 0.714, 0.771], ["O", 0.5962, 0.4939, 0.6276], ["N", 0.8061, 0.5143, 0.8482], ["N", 0.2532, 0.1606, 0.638], ["O", 0.2352, 0.6002, 0.7865], ["Si", 0.7444, 0.2074, 0.6373], ["N", 0.0314, 0.6529, 0.8656], ["Si", 0.3455, 0.6811, 0.6593], ["N", 0.5995, 0.0408, 0.6354], ["N", 0.8483, 0.1607, 0.7205], ["Si", 0.3705, 0.5578, 0.8485], ["Si", 0.8629, 0.8376, 0.9363], ["Si", 0.0454, 0.7165, 0.9336], ["B", 0.4731, 0.9812, 0.6533], ["Si", 0.9372, 0.2956, 0.7015], ["N", 0.754, 0.3304, 0.9597], ["O", 0.8953, 0.1873, 0.9189], ["N", 0.749, 0.8853, 0.8331], ["N", 0.9215, 0.9039, 0.6294], ["O", 0.512, 0.0899, 0.9613], ["N", 0.4204, 0.4699, 0.9162], ["N", 0.9416, 0.8248, 0.6785], ["O", 0.5516, 0.1679, 0.8843], ["Si", 0.2451, 0.4063, 0.9028], ["Si", 0.8894, 0.6448, 0.7806], ["O", 0.8721, 0.638, 0.6283], ["N", 0.9403, 0.9602, 0.725], ["N", 0.2437, 0.8002, 0.7586], ["O", 0.9107, 0.5519, 0.9324], ["N", 0.9683, 0.5689, 0.7601], ["Si", 0.4124, 0.8845, 0.7497], ["Si", 0.8114, 0.0005, 0.7152], ["O", 0.1755, 0.7584, 0.9128], ["N", 0.1501, 0.8599, 0.6366], ["N", 0.9452, 0.9816, 0.7891], ["N", 0.0377, 0.7931, 0.7938], ["N", 0.0654, 0.3501, 0.6791], ["N", 0.7651, 0.4855, 0.7965], ["B", 0.7402, 0.5305, 0.8232], ["B", 0.898, 0.65, 0.8609], ["Si", 0.9917, 0.1125, 0.9209], ["O", 0.1781, 0.6153, 0.6587], ["N", 0.8575, 0.7543, 0.8652], ["B", 0.4272, 0.8439, 0.8473], ["O", 0.3228, 0.2613, 0.9593], ["O", 0.1698, 0.4851, 0.9191], ["O", 0.8605, 0.1769, 0.6256], ["N", 0.3413, 0.8727, 0.8663], ["B", 0.6635, 0.6637, 0.7904], ["O", 0.8591, 0.1144, 0.8207], ["Si", 0.1554, 0.4427, 0.8054], ["Si", 0.1438, 0.6243, 0.7577], ["Si", 0.5694, 0.8004, 0.7576], ["O", 0.9109, 0.4206, 0.7123], ["B", 0.3829, 0.1215, 0.8078], ["N", 0.6832, 0.7114, 0.9251], ["B", 0.7104, 0.325, 0.6809], ["Si", 0.7082, 0.7291, 0.847], ["N", 0.5518, 0.9809, 0.8419], ["N", 0.9449, 0.0015, 0.9511], ["Si", 0.244, 0.0188, 0.6551], ["N", 0.0162, 0.4235, 0.8285], ["O", 0.4156, 0.2642, 0.7333], ["O", 0.3775, 0.6367, 0.6293], ["N", 0.2462, 0.0334, 0.7933]]}, "structure_after_r2scan": {"lattice_angstrom": [[9.567, 5.524, 0.0], [-9.567, 5.524, 0.0], [0.0, 0.0, 47.373]], "sites_fractional": [["Ga", 1.0, 0.4961, 0.5913], ["Ga", 0.1714, 0.8371, 0.5961], ["Ga", 0.9906, 0.9881, 0.5948], ["Ga", 0.1695, 0.3341, 0.593], ["Ga", 0.3387, 0.6633, 0.5927], ["Ga", 0.3173, 0.1668, 0.5996], ["Ga", 0.5119, 0.4989, 0.593], ["Ga", 0.6687, 0.8314, 0.5923], ["Ga", 0.5112, 0.0013, 0.5928], ["Ga", 0.6622, 0.3262, 0.5853], ["Ga", 0.8391, 0.669, 0.5882], ["Ga", 0.8454, 0.1666, 0.5867], ["N", 0.17, 0.6682, 0.5808], ["N", 0.3404, 0.0062, 0.5831], ["N", 0.1571, 0.1611, 0.5803], ["N", 0.3413, 0.4963, 0.5796], ["N", 0.5005, 0.8325, 0.5787], ["N", 0.4902, 0.3227, 0.5791], ["N", 0.6706, 0.6673, 0.578], ["N", 0.8324, 0.9938, 0.5773], ["N", 0.6715, 0.1631, 0.5766], ["N", 0.8336, 0.4972, 0.5769], ["N", 0.0079, 0.8331, 0.5779], ["N", 0.0097, 0.3374, 0.5766], ["Ga", 0.1677, 0.6684, 0.5387], ["Ga", 0.334, 0.0019, 0.5397], ["Ga", 0.1652, 0.1656, 0.5388], ["Ga", 0.3341, 0.4991, 0.5381], ["Ga", 0.4999, 0.8334, 0.5377], ["Ga", 0.4953, 0.3311, 0.5377], ["Ga", 0.6664, 0.6668, 0.5371], ["Ga", 0.8336, 0.9977, 0.5369], ["Ga", 0.6664, 0.1645, 0.5359], ["Ga", 0.8348, 0.5006, 0.5362], ["Ga", 0.0024, 0.8349, 0.5374], ["Ga", 0.0028, 0.3349, 0.5364], ["N", 0.0, 0.5, 0.5239], ["N", 0.1667, 0.8333, 0.5239], ["N", 0.0, 0.0, 0.5239], ["N", 0.1667, 0.3333, 0.5239], ["N", 0.3333, 0.6667, 0.5239], ["N", 0.3333, 0.1667, 0.5239], ["N", 0.5, 0.5, 0.5239], ["N", 0.6667, 0.8333, 0.5239], ["N", 0.5, 0.0, 0.5239], ["N", 0.6667, 0.3333, 0.5239], ["N", 0.8333, 0.6667, 0.5239], ["N", 0.8333, 0.1667, 0.5239], ["Ga", 0.0, 0.5, 0.4826], ["Ga", 0.1667, 0.8333, 0.4826], ["Ga", 0.0, 0.0, 0.4826], ["Ga", 0.1667, 0.3333, 0.4826], ["Ga", 0.3333, 0.6667, 0.4826], ["Ga", 0.3333, 0.1667, 0.4826], ["Ga", 0.5, 0.5, 0.4826], ["Ga", 0.6667, 0.8333, 0.4826], ["Ga", 0.5, 0.0, 0.4826], ["Ga", 0.6667, 0.3333, 0.4826], ["Ga", 0.8333, 0.6667, 0.4826], ["Ga", 0.8333, 0.1667, 0.4826], ["N", 0.1667, 0.6667, 0.4691], ["N", 0.3333, 1.0, 0.4691], ["N", 0.1667, 0.1667, 0.4691], ["N", 0.3333, 0.5, 0.4691], ["N", 0.5, 0.8333, 0.4691], ["N", 0.5, 0.3333, 0.4691], ["N", 0.6667, 0.6667, 0.4691], ["N", 0.8333, 1.0, 0.4691], ["N", 0.6667, 0.1667, 0.4691], ["N", 0.8333, 0.5, 0.4691], ["N", 0.0, 0.8333, 0.4691], ["N", 1.0, 0.3333, 0.4691], ["Ga", 0.1667, 0.6667, 0.4278], ["Ga", 0.3333, 1.0, 0.4278], ["Ga", 0.1667, 0.1667, 0.4278], ["Ga", 0.3333, 0.5, 0.4278], ["Ga", 0.5, 0.8333, 0.4278], ["Ga", 0.5, 0.3333, 0.4278], ["Ga", 0.6667, 0.6667, 0.4278], ["Ga", 0.8333, 1.0, 0.4278], ["Ga", 0.6667, 0.1667, 0.4278], ["Ga", 0.8333, 0.5, 0.4278], ["Ga", 0.0, 0.8333, 0.4278], ["Ga", 1.0, 0.3333, 0.4278], ["N", 0.0, 0.5, 0.4143], ["N", 0.1667, 0.8333, 0.4143], ["N", 0.0, 0.0, 0.4143], ["N", 0.1667, 0.3333, 0.4143], ["N", 0.3333, 0.6667, 0.4143], ["N", 0.3333, 0.1667, 0.4143], ["N", 0.5, 0.5, 0.4143], ["N", 0.6667, 0.8333, 0.4143], ["N", 0.5, 0.0, 0.4143], ["N", 0.6667, 0.3333, 0.4143], ["N", 0.8333, 0.6667, 0.4143], ["N", 0.8333, 0.1667, 0.4143], ["Ga", 0.0, 0.5, 0.373], ["Ga", 0.1667, 0.8333, 0.373], ["Ga", 0.0, 0.0, 0.373], ["Ga", 0.1667, 0.3333, 0.373], ["Ga", 0.3333, 0.6667, 0.373], ["Ga", 0.3333, 0.1667, 0.373], ["Ga", 0.5, 0.5, 0.373], ["Ga", 0.6667, 0.8333, 0.373], ["Ga", 0.5, 0.0, 0.373], ["Ga", 0.6667, 0.3333, 0.373], ["Ga", 0.8333, 0.6667, 0.373], ["Ga", 0.8333, 0.1667, 0.373], ["N", 0.1667, 0.6667, 0.3595], ["N", 0.3333, 1.0, 0.3595], ["N", 0.1667, 0.1667, 0.3595], ["N", 0.3333, 0.5, 0.3595], ["N", 0.5, 0.8333, 0.3595], ["N", 0.5, 0.3333, 0.3595], ["N", 0.6667, 0.6667, 0.3595], ["N", 0.8333, 1.0, 0.3595], ["N", 0.6667, 0.1667, 0.3595], ["N", 0.8333, 0.5, 0.3595], ["N", 0.0, 0.8333, 0.3595], ["N", 1.0, 0.3333, 0.3595], ["H", 0.3333, 1.0, 0.3379], ["H", 0.1667, 0.1667, 0.3379], ["H", 0.3333, 0.5, 0.3379], ["H", 0.5, 0.8333, 0.3379], ["H", 0.6667, 0.6667, 0.3379], ["H", 0.6667, 0.1667, 0.3379], ["H", 0.8333, 0.5, 0.3379], ["H", 0.0, 0.8333, 0.3379], ["H", 1.0, 0.3333, 0.3379], ["Ga", 0.0022, 0.5043, 0.0042], ["Ga", 0.1574, 0.8277, 0.9997], ["Ga", 0.9879, 0.002, 0.9945], ["Ga", 0.1686, 0.3361, 0.0039], ["Ga", 0.3316, 0.6671, 0.0011], ["Ga", 0.3307, 0.1718, 0.0007], ["Ga", 0.509, 0.5039, 0.0019], ["Ga", 0.6528, 0.8368, 0.9909], ["Ga", 0.4984, 0.01, 0.9971], ["Ga", 0.677, 0.3358, 0.997], ["Ga", 0.8294, 0.6752, 0.0035], ["Ga", 0.8329, 0.1704, 0.0061], ["N", 0.1657, 0.6691, 0.0154], ["N", 0.3259, 0.0004, 0.0109], ["N", 0.16, 0.1614, 0.0126], ["N", 0.3394, 0.5021, 0.0147], ["N", 0.4912, 0.8411, 0.012], ["N", 0.5041, 0.3289, 0.0126], ["N", 0.6647, 0.6709, 0.0155], ["N", 0.8319, 0.0031, 0.0123], ["N", 0.6656, 0.1694, 0.014], ["N", 0.8339, 0.5059, 0.0129], ["N", 0.9982, 0.8432, 0.0126], ["N", 0.9995, 0.3365, 0.016], ["Ga", 0.168, 0.668, 0.0557], ["Ga", 0.3329, 0.9993, 0.0537], ["Ga", 0.1643, 0.1636, 0.0544], ["Ga", 0.3356, 0.5016, 0.0554], ["Ga", 0.5006, 0.8351, 0.0532], ["Ga", 0.5012, 0.333, 0.0543], ["Ga", 0.6656, 0.6683, 0.0551], ["Ga", 0.8327, 0.9971, 0.0538], ["Ga", 0.6647, 0.1665, 0.0552], ["Ga", 0.8319, 0.5004, 0.0548], ["Ga", 0.0003, 0.836, 0.0542], ["Ga", 0.0001, 0.3335, 0.0567], ["N", 0.0, 0.5, 0.0683], ["N", 0.1667, 0.8333, 0.0683], ["N", 0.0, 0.0, 0.0683], ["N", 0.1667, 0.3333, 0.0683], ["N", 0.3333, 0.6667, 0.0683], ["N", 0.3333, 0.1667, 0.0683], ["N", 0.5, 0.5, 0.0683], ["N", 0.6667, 0.8333, 0.0683], ["N", 0.5, 0.0, 0.0683], ["N", 0.6667, 0.3333, 0.0683], ["N", 0.8333, 0.6667, 0.0683], ["N", 0.8333, 0.1667, 0.0683], ["Ga", 0.0, 0.5, 0.1096], ["Ga", 0.1667, 0.8333, 0.1096], ["Ga", 0.0, 0.0, 0.1096], ["Ga", 0.1667, 0.3333, 0.1096], ["Ga", 0.3333, 0.6667, 0.1096], ["Ga", 0.3333, 0.1667, 0.1096], ["Ga", 0.5, 0.5, 0.1096], ["Ga", 0.6667, 0.8333, 0.1096], ["Ga", 0.5, 0.0, 0.1096], ["Ga", 0.6667, 0.3333, 0.1096], ["Ga", 0.8333, 0.6667, 0.1096], ["Ga", 0.8333, 0.1667, 0.1096], ["N", 0.1667, 0.6667, 0.1232], ["N", 0.3333, 1.0, 0.1232], ["N", 0.1667, 0.1667, 0.1232], ["N", 0.3333, 0.5, 0.1232], ["N", 0.5, 0.8333, 0.1232], ["N", 0.5, 0.3333, 0.1232], ["N", 0.6667, 0.6667, 0.1232], ["N", 0.8333, 1.0, 0.1232], ["N", 0.6667, 0.1667, 0.1232], ["N", 0.8333, 0.5, 0.1232], ["N", 0.0, 0.8333, 0.1232], ["N", 1.0, 0.3333, 0.1232], ["Ga", 0.1667, 0.6667, 0.1645], ["Ga", 0.3333, 1.0, 0.1645], ["Ga", 0.1667, 0.1667, 0.1645], ["Ga", 0.3333, 0.5, 0.1645], ["Ga", 0.5, 0.8333, 0.1645], ["Ga", 0.5, 0.3333, 0.1645], ["Ga", 0.6667, 0.6667, 0.1645], ["Ga", 0.8333, 1.0, 0.1645], ["Ga", 0.6667, 0.1667, 0.1645], ["Ga", 0.8333, 0.5, 0.1645], ["Ga", 0.0, 0.8333, 0.1645], ["Ga", 1.0, 0.3333, 0.1645], ["N", 0.0, 0.5, 0.178], ["N", 0.1667, 0.8333, 0.178], ["N", 0.0, 0.0, 0.178], ["N", 0.1667, 0.3333, 0.178], ["N", 0.3333, 0.6667, 0.178], ["N", 0.3333, 0.1667, 0.178], ["N", 0.5, 0.5, 0.178], ["N", 0.6667, 0.8333, 0.178], ["N", 0.5, 0.0, 0.178], ["N", 0.6667, 0.3333, 0.178], ["N", 0.8333, 0.6667, 0.178], ["N", 0.8333, 0.1667, 0.178], ["Ga", 0.0, 0.5, 0.2193], ["Ga", 0.1667, 0.8333, 0.2193], ["Ga", 0.0, 0.0, 0.2193], ["Ga", 0.1667, 0.3333, 0.2193], ["Ga", 0.3333, 0.6667, 0.2193], ["Ga", 0.3333, 0.1667, 0.2193], ["Ga", 0.5, 0.5, 0.2193], ["Ga", 0.6667, 0.8333, 0.2193], ["Ga", 0.5, 0.0, 0.2193], ["Ga", 0.6667, 0.3333, 0.2193], ["Ga", 0.8333, 0.6667, 0.2193], ["Ga", 0.8333, 0.1667, 0.2193], ["N", 0.1667, 0.6667, 0.2328], ["N", 0.3333, 1.0, 0.2328], ["N", 0.1667, 0.1667, 0.2328], ["N", 0.3333, 0.5, 0.2328], ["N", 0.5, 0.8333, 0.2328], ["N", 0.5, 0.3333, 0.2328], ["N", 0.6667, 0.6667, 0.2328], ["N", 0.8333, 1.0, 0.2328], ["N", 0.6667, 0.1667, 0.2328], ["N", 0.8333, 0.5, 0.2328], ["N", 0.0, 0.8333, 0.2328], ["N", 1.0, 0.3333, 0.2328], ["H", 0.3333, 1.0, 0.2543], ["H", 0.1667, 0.1667, 0.2543], ["H", 0.3333, 0.5, 0.2543], ["H", 0.5, 0.8333, 0.2543], ["H", 0.6667, 0.6667, 0.2543], ["H", 0.6667, 0.1667, 0.2543], ["H", 0.8333, 0.5, 0.2543], ["H", 0.0, 0.8333, 0.2543], ["H", 1.0, 0.3333, 0.2543], ["O", 0.8862, 0.3546, 0.8801], ["O", 0.5022, 0.206, 0.7925], ["N", 0.4839, 0.8594, 0.7807], ["Si", 0.9905, 0.9176, 0.8683], ["Si", 0.8907, 0.9363, 0.6628], ["N", 0.1597, 0.2298, 0.919], ["Si", 0.6568, 0.4575, 0.7001], ["N", 0.6006, 0.2757, 0.7008], ["N", 0.7445, 0.9281, 0.6788], ["Si", 0.4129, 0.7009, 0.7987], ["O", 0.3991, 0.0494, 0.6545], ["O", 0.704, 0.3252, 0.6248], ["O", 0.3467, 0.4625, 0.7324], ["N", 0.6872, 0.2984, 0.7519], ["N", 0.0463, 0.3097, 0.7836], ["N", 0.7201, 0.8982, 0.7462], ["N", 0.6733, 0.6066, 0.8194], ["Si", 0.9748, 0.7912, 0.6441], ["Si", 0.4604, 0.0441, 0.8584], ["Si", 0.6024, 0.2087, 0.9389], ["Si", 0.7147, 0.0064, 0.8408], ["Si", 0.0897, 0.4451, 0.6509], ["O", 0.1088, 0.8942, 0.7374], ["O", 0.1324, 0.9152, 0.8759], ["O", 0.7688, 0.5359, 0.7247], ["O", 0.3626, 0.5952, 0.6859], ["Si", 0.5328, 0.204, 0.7328], ["O", 0.3957, 0.1098, 0.8362], ["Si", 0.942, 0.4696, 0.8541], ["B", 0.1992, 0.2646, 0.9486], ["Si", 0.6736, 0.3032, 0.7874], ["Si", 0.1708, 0.7905, 0.8786], ["O", 0.279, 0.619, 0.9645], ["Si", 0.3803, 0.3603, 0.7135], ["N", 0.4496, 0.8528, 0.6658], ["Si", 0.1535, 0.4783, 0.952], ["Si", 0.4556, 0.3748, 0.941], ["O", 0.193, 0.9986, 0.6885], ["O", 0.9464, 0.9912, 0.8938], ["Si", 0.6188, 0.8973, 0.6543], ["Si", 0.8019, 0.1994, 0.8934], ["N", 0.6374, 0.1548, 0.9065], ["O", 0.5184, 0.2861, 0.9277], ["Si", 0.9152, 0.2658, 0.8061], ["Si", 0.1653, 0.8814, 0.7684], ["Si", 0.0469, 0.9138, 0.7072], ["O", 0.7772, 0.0851, 0.8702], ["Si", 0.1596, 0.2412, 0.6614], ["O", 0.9819, 0.4489, 0.6287], ["O", 0.8023, 0.7054, 0.9642], ["N", 0.5625, 0.502, 0.9636], ["N", 0.2489, 0.4377, 0.8698], ["B", 0.8784, 0.4433, 0.9495], ["N", 0.7477, 0.4584, 0.6714], ["N", 0.5392, 0.667, 0.7831], ["B", 0.8914, 0.9807, 0.818], ["Si", 0.5509, 0.6038, 0.9013], ["O", 0.6336, 0.8082, 0.6298], ["O", 0.1691, 0.3572, 0.6336], ["O", 0.0017, 0.4631, 0.9643], ["Si", 0.7255, 0.4818, 0.6383], ["Si", 0.8572, 0.8816, 0.7586], ["O", 0.0184, 0.0924, 0.6688], ["N", 0.3939, 0.7075, 0.8345], ["O", 0.7646, 0.2404, 0.6705], ["O", 0.2696, 0.2852, 0.6883], ["N", 0.0154, 0.9949, 0.8361], ["O", 0.4609, 0.0346, 0.7384], ["N", 0.5462, 0.6324, 0.867], ["Si", 0.835, 0.4419, 0.7373], ["Si", 0.3347, 0.5935, 0.7197], ["O", 0.3087, 0.471, 0.8171], ["O", 0.0951, 0.7587, 0.9644], ["N", 0.1458, 0.3313, 0.9651], ["O", 0.7534, 0.2331, 0.8032], ["N", 0.4445, 0.7585, 0.7318], ["Si", 0.068, 0.9508, 0.8058], ["O", 0.1774, 0.5545, 0.7298], ["O", 0.9671, 0.7918, 0.9205], ["O", 0.5271, 0.48, 0.6983], ["B", 0.667, 0.6267, 0.9517], ["N", 0.7794, 0.7033, 0.7704], ["O", 0.5959, 0.4911, 0.6269], ["N", 0.8025, 0.505, 0.8478], ["N", 0.2424, 0.1585, 0.6382], ["O", 0.2302, 0.5931, 0.7864], ["Si", 0.7386, 0.2001, 0.6375], ["N", 0.0279, 0.6449, 0.8651], ["Si", 0.3343, 0.6785, 0.661], ["N", 0.5929, 0.035, 0.635], ["N", 0.8427, 0.1494, 0.7192], ["Si", 0.3663, 0.5499, 0.849], ["Si", 0.86, 0.8239, 0.9368], ["Si", 0.0456, 0.7125, 0.9328], ["B", 0.4662, 0.978, 0.6532], ["Si", 0.935, 0.2858, 0.7012], ["N", 0.7458, 0.3296, 0.9583], ["O", 0.8878, 0.1742, 0.9187], ["N", 0.744, 0.8758, 0.8325], ["N", 0.9104, 0.8917, 0.629], ["O", 0.508, 0.0861, 0.9614], ["N", 0.4136, 0.4615, 0.916], ["N", 0.9378, 0.8166, 0.6781], ["O", 0.5511, 0.1625, 0.883], ["Si", 0.2389, 0.3964, 0.9025], ["Si", 0.8857, 0.6352, 0.7802], ["O", 0.8697, 0.6313, 0.6281], ["N", 0.9325, 0.9478, 0.7245], ["N", 0.238, 0.7901, 0.7571], ["O", 0.9126, 0.5474, 0.9307], ["N", 0.9653, 0.5606, 0.7592], ["Si", 0.4079, 0.8756, 0.7502], ["Si", 0.8038, 0.988, 0.7155], ["O", 0.176, 0.7537, 0.9121], ["N", 0.146, 0.8581, 0.6359], ["N", 0.9419, 0.9725, 0.7885], ["N", 0.0341, 0.7837, 0.7931], ["N", 0.0614, 0.3347, 0.6775], ["N", 0.7618, 0.4759, 0.7961], ["B", 0.7362, 0.5202, 0.8229], ["B", 0.8932, 0.6405, 0.8608], ["Si", 0.986, 0.1005, 0.9204], ["O", 0.166, 0.6086, 0.6621], ["N", 0.8531, 0.7452, 0.8646], ["B", 0.4245, 0.838, 0.8469], ["O", 0.3157, 0.254, 0.9594], ["O", 0.1621, 0.4743, 0.9186], ["O", 0.8566, 0.1741, 0.6253], ["N", 0.3374, 0.8675, 0.8653], ["B", 0.6594, 0.6532, 0.7902], ["O", 0.8577, 0.1056, 0.8203], ["Si", 0.1511, 0.4361, 0.8054], ["Si", 0.1403, 0.6143, 0.7575], ["Si", 0.5648, 0.7924, 0.7584], ["O", 0.9107, 0.4128, 0.7111], ["B", 0.3811, 0.1133, 0.8068], ["N", 0.6827, 0.6973, 0.9245], ["B", 0.7051, 0.315, 0.6809], ["Si", 0.7034, 0.7194, 0.8466], ["N", 0.5484, 0.9738, 0.8408], ["N", 0.9439, 0.9903, 0.9503], ["Si", 0.2376, 0.0177, 0.6549], ["N", 0.0124, 0.4155, 0.8283], ["O", 0.414, 0.2571, 0.7334], ["O", 0.3572, 0.6367, 0.6298], ["N", 0.2435, 0.023, 0.7928]]}, "definitions": "The barrier for holes is the channel's valence edge less the insulator's, and that for electrons is the insulator's conduction edge less the channel's. By our own rule, the glass's valence edge passes over one filled level for every 20 anions, which in oxides usually puts it 0.2 to 0.7 eV under the highest, and with nitrogen can put it further. Its conduction edge passes over up to as many empty levels that are spread over fewer than ten atoms.", "run_times": ["r²SCAN and HSE06 on the channel's crystal (4 atoms): 11 s on 16 vCPUs (Intel Xeon).", "melt, quench and vibrations of the glass with PET-MAD, 6 runs (126 atoms): 1,776 to 2,958 s each on 4 vCPUs (AMD EPYC).", "r²SCAN relaxation of the glass in the DFT code, with no result, 2 runs: 561 to 860 s each on 16 vCPUs (Intel Xeon).", "r²SCAN relaxation of the glass in the DFT code, 4 runs (126 atoms): 161 to 242 s each on 16 vCPUs (Intel Xeon).", "levels of the glass in the DFT code, once with HSE06 and twice with dielectric-dependent PBE0, 4 runs (126 atoms): 250 to 568 s each on 16 vCPUs (Intel Xeon).", "melt and quench of the insulator on the channel with PET-MAD, 10 runs (314 atoms): 845 to 1,310 s each on 16 vCPUs (AMD EPYC, Intel Xeon).", "r²SCAN relaxation of the stack in the DFT code, 10 runs (404 atoms): 379 to 2,230 s each on 16 vCPUs (Intel Xeon)."]}